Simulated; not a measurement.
{"formula": "Ba2Au6Ge", "space_group": "P-3m1", "property": "band gap", "method": {"name": "HSE06, without phonons or spin–orbit coupling", "program": "dft", "known_error": "In our tests HSE06 closed several narrow gaps, of up to 0.3 eV, and an optical one of 0.75 eV. A zero can also be false where the real crystal has a lower symmetry."}, "values": {"band_gap_eV": 0.0, "band_gap_with_spin_orbit_eV": null}, "structure": {"cell": {"a": 6.398, "c": 5.954}, "sites": [["Ba", "2d", "1/3", "2/3", 0.1648], ["Au", "6i", 0.1792, 0.8208, 0.6802], ["Ge", "1a", 0, 0, 0]], "relaxed_in": "r²SCAN", "starting_structure": "a calculated one from the Alexandria database"}, "ground_state": {"method": "r²SCAN", "program": "dft", "energy_above_hull_meV_per_atom": 107, "band_gap_eV": 0.0, "band_gap_with_spin_orbit_eV": 0.0, "magnetic_order": "none"}, "notes_on_the_results": {"notes": ["HSE06 with spin–orbit coupling wasn't run, since so plain a metal would have no gap with it either."]}, "run_times": {"this_property": ["HSE06 single point with band energies (9 atoms, 5×5×5 k-mesh, bands at 4 k-points): 91 s on 16 vCPUs (Intel Xeon)."]}}